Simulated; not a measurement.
{"formula": "NiCO3", "space_group": "R-3c", "property": "electronic permittivity and Born charges", "method": {"name": "HSE06 perturbation theory, with the ions held, on the structure from r²SCAN+U (U = 2.4 eV on Ni), in its magnetic order", "program": "dft", "known_error": "In our tests of HSE06 on 15 magnetic insulators, beside four in which it gave no value or didn't finish, the electronic permittivity was typically 6% from the measured one, and no crystal's mean error was much over 10%, except in two compounds of Eu, whose values were 20 and 51% too high."}, "notes": ["The indices and the reflectance, at normal incidence, hold well below the gap and above the vibrations, and the polarisability is by Clausius and Mossotti's relation. A single permittivity is a mean over directions, and the single index and the reflectance follow from the mean electronic permittivity. The principal indices are listed lowest first, and the birefringence is their spread.", "Tensors have x along a and y in the plane of a and b, and a Born tensor is that of the atom at its site's listed position, with a row for each direction of the field.", "The structure's stability wasn't tested in HSE06.", "The remaining notes are on the crystal's structure and ground state.", "In our tests on oxides of divalent Mn or Ni, the gap in r²SCAN with a U was mostly too narrow, by up to 1.8 eV.", "r²SCAN+U can choose the wrong magnetic order, or give one to a crystal that really has none."], "caution": "The crystal's structure or ground state is in some doubt; see the notes after the results.", "structure": {"cell": {"a": 4.607, "c": 14.694}, "sites": [["Ni", "6b", 0, 0, 0], ["C", "6a", 0, 0, 0.25], ["O", "18e", 0.2787, 0, 0.25]], "relaxed_in": "r²SCAN+U (U = 2.4 eV on Ni)", "starting_structure": "a measured one from the Crystallography Open Database"}, "values": {"electronic_permittivity": 3.36, "refractive_index": 1.83, "principal_refractive_indices": [1.677, 1.908, 1.908], "birefringence": 0.232, "reflectance_below_the_gap": 0.087, "electronic_polarisability_Å3_per_formula_unit": 4.74, "electronic_permittivity_tensor": [[3.64, 0, 0], [0, 3.64, 0], [0, 0, 2.81]], "born_charges_e": [{"site": "Ni", "mean": 2.24, "tensor": [[2.28, 0.2, 0], [-0.2, 2.28, 0], [0, 0, 2.15]]}, {"site": "C", "mean": 2.48, "tensor": [[3.47, 0, 0], [0, 3.47, 0], [0, 0, 0.5]]}, {"site": "O", "mean": -1.57, "tensor": [[-2.64, 0, 0], [0, -1.2, -0.32], [0, -0.23, -0.88]]}]}, "measured": ["The measured refractive index is 1.721, for visible light polarised along c, by optical examination, on hydrothermally grown crystals (Isaacs, Mineralogical Magazine and Journal of the Mineralogical Society, 1963).", "The measured refractive index is 1.93, for visible light polarised in the basal plane, by optical examination, on hydrothermally grown crystals (Isaacs, Mineralogical Magazine and Journal of the Mineralogical Society, 1963).", "An index that is measured with visible or near-infrared light lies above its long-wavelength limit, and the more so the nearer the light is to the gap.", "Measured: refractive index 1.93 (calcite type, at 589 nm, in the basal plane).", "Measured: refractive index 1.696 (powder, at 589 nm, along c, grain immersion in white light)."], "ground_state": {"method": "r²SCAN+U", "program": "dft", "energy_above_hull_meV_per_atom": 0, "magnetic_order": "antiferromagnetic"}, "notes_on_the_results": {"notes": ["The remaining notes are on the crystal's structure and ground state.", "In rougher runs, whose k-points may differ, another magnetic order has nearly the lowest one's energy, and a gap in r²SCAN+U that is about 0.4 eV narrower."]}, "run_times": {"this_property": ["HSE06 single point (10 atoms, 25 k-points, spin-polarised): 8 s on 16 vCPUs (AMD EPYC).", "HSE06 DFPT permittivity and Born charges with their ground state (10 atoms, 25 k-points, 72-point k-mesh for the field's response in a reduced basis, 3×3×3 k-mesh for the exact exchange in that response, spin-polarised): 11 min on 32 vCPUs (AMD EPYC).", "Together these used 5.7 vCPU-hours."]}}